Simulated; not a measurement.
{"formula": "Cs3CuHg2F9", "space_group": "C2/m", "property": "magnetic ordering temperature, exchange couplings and magnons", "method": {"name": "r²SCAN+U (U = 3 eV on Cu) fit to collinear orders' energies, with a classical Monte Carlo", "program": "The DFT code and UppASD 6.0.2", "known_error": "Our tests had too few crystals with such spins to give its error."}, "notes": ["These values belong to the calculated collinear order, which may well not be the real one, and another order would have others.", "The couplings are from the energies of collinear orders, with the relaxed crystal held. 11 runs were made, in cells of up to 60 atoms. The k-meshes have 12 to 24 points.", "The Curie–Weiss temperature is much rougher than an ordering temperature, and can have the wrong sign where couplings compete.", "With the same couplings, quantum spins S would have mean-field and Curie–Weiss temperatures (S + 1)/S times as large as these classical ones.", "With a U the couplings and magnons may still be too strong. Classical spins order too low, which can hide that in the temperature.", "The values leave out spin–orbit coupling.", "The remaining notes are on the crystal's structure and ground state.", "In our tests on five chlorides and bromides, the gap in r²SCAN with a U was up to 1.5 eV too narrow. We have tested no fluoride, whose gap may be several eV too narrow.", "r²SCAN+U can choose the wrong magnetic order, or give one to a crystal that really has none.", "With a U, an order of the d orbitals can distort a crystal far more than it really does."], "caution": "Some of these results are doubtful; see the notes after them.", "structure": {"cell": {"a": 11.008, "b": 6.241, "c": 7.742, "beta": 91.28}, "sites": [["Cs", "2a", 0, 0, 0], ["Cs", "4i", 0.3298, 0, 0.6676], ["Cu", "2c", 0, 0, 0.5], ["Hg", "4i", 0.339, 0, 0.1812], ["F", "2b", 0, 0.5, 0], ["F", "4e", 0.25, 0.25, 0], ["F", "4i", 0.1753, 0, 0.3407], ["F", "8j", 0.0689, 0.2213, 0.6492]], "relaxed_in": "r²SCAN+U (U = 3 eV on Cu)", "starting_structure": "a calculated one from the Alexandria database"}, "values": {"neel_temperature_K": null}, "ground_state": {"method": "r²SCAN+U", "program": "dft", "energy_above_hull_meV_per_atom": 13, "magnetic_order": "antiferromagnetic"}, "notes_on_the_results": {"notes": ["Without a U, this fit gave KCuF₃ five times its measured temperature, so with spins on Cu none of the figures below is given as a value.", "They are fitted to E = −Σ J e·e over pairs of unit vectors, so a positive J favours parallel spins. There are 4 couplings, out to 7.7 Å, which take in those of longer bonds. The fit misses the energies by 0.08 meV per spin, where those energies span 3.2 meV per spin. So large a misfit could hide weak couplings that matter, so the results are rough. The spins are Cu 1.0 μB, by the orders' net moments.", "The chief couplings in meV, each with the first atom's number of such neighbours and how their spins lie: Cu–Cu −1.34 (2 at 6.24 Å, opposed), +0.19 (2 at 6.33 Å, opposed), +0.17 (2 at 6.33 Å, parallel), −0.10 (2 at 7.74 Å, opposed).", "All of one atom's couplings add up to: Cu +2.83 meV. In such a sum each counts as positive where it favours this order. In the model, parallel spins lie 2.5 meV per spin above this order, with the structure held.", "Cooled in UppASD, the model ends in another collinear order, 0.05 meV per spin below this order. That gain is 3.3% of the cooled state's energy. In that state the Cu–Cu pairs at 6.33 Å that are opposed in this order have a mean cosine of +1.00, and the Cu–Cu pairs at 6.33 Å that are parallel in this order have a mean cosine of −1.00. The gain is under twice what the fit misses its own energies by, so it doesn't show which state is really lower.", "In a classical Monte Carlo (UppASD) the cooled state orders at 4.0 K, against 11 K in mean field. That state isn't the collinear order that was calculated. In one direction the order has next to no stiffness, so the Monte Carlo's figure depends much on the shape of the sample that was simulated, and isn't given as a value. The Curie–Weiss temperature is −8.3 K for these classical spins.", "The remaining notes are on the crystal's structure and ground state.", "The crystal's relaxation began in space group P-3m1 with 15 atoms in the primitive cell, and didn't keep that symmetry."]}, "run_times": {"this_property": ["r²SCAN+U single point, 11 runs (spin-polarised): from 24 s (30 atoms, 24 k-points) to 71 s (60 atoms, 12 k-points) on 16 vCPUs (Intel Xeon), summing to 8.5 min.", "UppASD, classical Heisenberg Monte Carlo temperature scan with the model's ground state (2 spins and 8 couplings per cell, supercells of some thousands of spins): 25 s on 16 vCPUs (Intel Xeon).", "Together these used 2.4 vCPU-hours."]}}